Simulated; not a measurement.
{"formula": "LaCu5Al7", "space_group": "Imm2", "property": "plasma frequency and Fermi velocity", "method": {"name": "r²SCAN", "program": "The DFT code and BoltzTraP2 26.3.1", "known_error": "In our tests on 28 metals, its plasma frequencies missed the measured ones by 13% in the median and were mostly too high, most of all in the magnets Fe and FeSn, at 1.7 and 2.6 times the measured."}, "notes": ["BoltzTraP2 interpolated the bands from 439 irreducible k-points. The sums over the Fermi surface are at 300 K, without spin–orbit coupling. The plasma frequency is Drude's, unscreened. All electrons are taken to have one mean free path λ, which isn't calculated. Correlations that make electrons heavier are left out."], "structure": {"cell": {"a": 5.104, "b": 8.823, "c": 8.744}, "sites": [["La", "2a", 0, 0, 0], ["Cu", "2b", 0, 0.5, 0.2707], ["Cu", "8e", 0.2488, 0.2518, 0.7503], ["Al", "2a", 0, 0, 0.3522], ["Al", "2a", 0, 0, 0.6527], ["Al", "2b", 0, 0.5, 0.7307], ["Al", "4d", 0, 0.2825, 0.4956], ["Al", "4d", 0, 0.3505, 0.0099]], "relaxed_in": "r²SCAN", "starting_structure": "a calculated one from the Alexandria database"}, "values": {"plasma_frequency_eV": 4.64, "rms_fermi_velocity_1e5_m_per_s": 7.14, "resistivity_times_mean_free_path_1e-16_ohm_m2": 17.2, "lowest_plasma_frequency_eV": 4.16, "highest_plasma_frequency_eV": 5.3, "resistivity_times_mean_free_path_along_best_axis_1e-16_ohm_m2": 13.2, "resistivity_times_mean_free_path_along_worst_axis_1e-16_ohm_m2": 21.6}, "ground_state": {"method": "r²SCAN", "program": "dft", "energy_above_hull_meV_per_atom": 12, "magnetic_order": "none"}, "notes_on_the_results": {"notes": ["The plasma frequency is 5.30 eV along a, 4.38 along b and 4.16 along c, with a root mean square of 4.64. On their own k-mesh, these sums have 0.24 states per eV and atom at the Fermi level.", "The resistivity times λ is 13.2 × 10⁻¹⁶ Ω m² along a, 19.1 along b and 21.6 along c, with a harmonic mean of 17.2."]}, "run_times": {"this_property": ["r²SCAN single point with band energies, 5 runs (13 atoms, 256 k-points): from 13 s (bands at 71 k-points) to 27 s (bands at 320 k-points) on 16 vCPUs (AMD EPYC), summing to 1.8 min.", "BoltzTraP2, band interpolation and Boltzmann transport, 3 runs (13 atoms, 5 bands): from 7 s (71 irreducible k-points) to 8 s (200 irreducible k-points) on 4 vCPUs (Intel Xeon), summing to 22 s.", "Together these used 29 vCPU-minutes."]}}